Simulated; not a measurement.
{"series": "On surfaces of HfO₂ that end in a halide, a metal atom takes 2 Me₂amd in exchange for the surface's halide", "what_changes": "the face or the site", "about": "These values are gathered from the members' own records, and the series may have further members that aren't given here. A pair of members is compared in the methods that have both. The methods disagree on it if two put it in opposite orders, each by more than any stated margin, and it's otherwise too close to tell if one is within that margin. Signs are counted likewise. A percentage is null where the mean size is within the margin. Agreement between methods doesn't show that they're right.", "quantities": [{"quantity": "the energy to take up the last ligand from its acid, in eV", "methods_and_checks": ["A model of a step in thermal atomic layer etching. Materials and reagents are varied systematically, so this pair needn't be a known or workable etch. Each value is the energy of its equation's right side less the left, so a large positive one is a very unfavourable step. What isn't in square brackets is a gas. Each gas is the one written molecule, though some would condense or form dimers, as those of Al and Ga do strongly. Plane-wave PAW DFT, with no zero-point terms. Learned potentials proposed the structures, r²SCAN+rVV10 converged them, and any other method is a single point on those. RPBE has no dispersion term, so can put a state that dispersion binds, as it does a large adsorbed molecule, far too high. This sort missed our check against the temperatures at which chlorosilanes and TiCl₄ begin to etch fluoride powders, which tests only an order. Over 17 cases, the energy of an atom's whole removal from one flat face in r²SCAN+rVV10 put 28 of 38 like pairs (74%) in the measured order, where the mark was 75% and chance gives 50%. Those cases rest on seven slabs, and no other ligand or sort of surface was tested. With two or more ligands on the atom, one search alone can miss a far lower form. "], "members": [{"member": "amorphous HfO₂ with 6.7 F per nm²", "note": "[Hf with 1 Me₂amd] + H(Me₂amd) → [Hf with 2 Me₂amd] + HF. It starts from a rebuilt surface, 0.21 eV below the prepared one in r²SCAN+rVV10, in which the Hf atom has 5 F and 1 O as neighbours. An O and an F beside that atom have traded sites. Me₂amd is N,N'-dimethylacetamidinate. The whole face can rebuild to a lower form. Its own record lists a doubt.", "r²SCAN+rVV10": 0.35, "HSE06-D3(BJ)": 0.22, "rev-vdW-DF2": 0.39, "RPBE": 1.54, "ωB97M-V": 0.25}, {"member": "chlorinated monoclinic HfO₂(-111), with 9.2 Cl per nm²", "note": "[Hf with 1 Me₂amd] + H(Me₂amd) → [Hf with 2 Me₂amd] + HCl. It starts from a rebuilt surface, 0.76 eV below the prepared one in r²SCAN+rVV10, in which the Hf atom has already come out onto the surface, 3.2 Å from its site, and has 5 Cl and 1 O as neighbours. Some O and Cl have also changed sites. With 2 Me₂amd, 1 of the surface's own Cl has gone to a new site, and that state's energy includes this, on which the methods can differ much. Me₂amd is N,N'-dimethylacetamidinate. Its own record lists a doubt.", "r²SCAN+rVV10": 0.37, "HSE06-D3(BJ)": 0.39, "rev-vdW-DF2": 0.43, "RPBE": 1.57, "ωB97M-V": 0.21}, {"member": "fluorinated monoclinic HfO₂(-111), with 18.3 F per nm²", "note": "[Hf with 1 Me₂amd] + H(Me₂amd) → [Hf with 2 Me₂amd] + HF. It starts from a rebuilt surface, 1.19 eV below the prepared one in r²SCAN+rVV10, in which the Hf atom has already come out onto the surface, 6.3 Å from its site, and has 6 F as neighbours. An O and an F have also traded sites 8 Å from that atom, which gives 0.2 eV of that gain. With 1 Me₂amd, 1 of the surface's own O has changed site. That state's energy includes this, on which the methods can differ much. With 1 Me₂amd, the Hf atom has moved 6.3 Å from its place in the rebuilt surface. With 2 Me₂amd, 1 of the surface's own O has changed site. That state's energy includes this, on which the methods can differ much. Me₂amd is N,N'-dimethylacetamidinate. The whole face can rebuild to a lower form. Its own record lists a doubt.", "r²SCAN+rVV10": -0.03, "HSE06-D3(BJ)": -0.27, "rev-vdW-DF2": 0.01, "RPBE": 0.65, "ωB97M-V": -0.1}], "agreement": {"margin": 0.03, "all methods but RPBE": {"on_each_member's_sign": {"agree": 2, "disagree": 0, "too_close_to_tell": 1}, "on_each_pair's_order": {"agree": 2, "disagree": 1}}, "all methods": {"on_each_member's_sign": {"agree": 2, "disagree": 1}, "on_each_pair's_order": {"agree": 2, "disagree": 1}}, "HSE06-D3(BJ) against r²SCAN+rVV10": {"on_each_member's_sign": {"agree": 2, "disagree": 0, "too_close_to_tell": 1}, "on_each_pair's_order": {"agree": 2, "disagree": 0, "too_close_to_tell": 1}, "mean_difference": -0.117, "mean_absolute_difference_as_percent_of_the_mean_size": 52.0, "mean_absolute_difference_in_changes_between_members_as_percent_of_their_mean_size": 65.0}, "rev-vdW-DF2 against r²SCAN+rVV10": {"on_each_member's_sign": {"agree": 2, "disagree": 0, "too_close_to_tell": 1}, "on_each_pair's_order": {"agree": 2, "disagree": 0, "too_close_to_tell": 1}, "mean_difference": 0.0467, "mean_absolute_difference_as_percent_of_the_mean_size": 18.7, "mean_absolute_difference_in_changes_between_members_as_percent_of_their_mean_size": 5.0}, "ωB97M-V against r²SCAN+rVV10": {"on_each_member's_sign": {"agree": 2, "disagree": 0, "too_close_to_tell": 1}, "on_each_pair's_order": {"agree": 2, "disagree": 0, "too_close_to_tell": 1}, "mean_difference": -0.11, "mean_absolute_difference_as_percent_of_the_mean_size": 44.0, "mean_absolute_difference_in_changes_between_members_as_percent_of_their_mean_size": 22.5}, "RPBE against r²SCAN+rVV10": {"on_each_member's_sign": {"agree": 2, "disagree": 0, "too_close_to_tell": 1}, "on_each_pair's_order": {"agree": 2, "disagree": 0, "too_close_to_tell": 1}, "mean_difference": 1.02, "mean_absolute_difference_as_percent_of_the_mean_size": 409.3, "mean_absolute_difference_in_changes_between_members_as_percent_of_their_mean_size": 130.0}}}, {"quantity": "the energy for the atom to leave with its ligands, in eV", "methods_and_checks": ["A model of a step in thermal atomic layer etching. Materials and reagents are varied systematically, so this pair needn't be a known or workable etch. Each value is the energy of its equation's right side less the left, so a large positive one is a very unfavourable step. What isn't in square brackets is a gas. Each gas is the one written molecule, though some would condense or form dimers, as those of Al and Ga do strongly. Plane-wave PAW DFT, with no zero-point terms. Learned potentials proposed the structures, r²SCAN+rVV10 converged them, and any other method is a single point on those. RPBE has no dispersion term, so can put a state that dispersion binds, as it does a large adsorbed molecule, far too high. This sort missed our check against the temperatures at which chlorosilanes and TiCl₄ begin to etch fluoride powders, which tests only an order. Over 17 cases, the energy of an atom's whole removal from one flat face in r²SCAN+rVV10 put 28 of 38 like pairs (74%) in the measured order, where the mark was 75% and chance gives 50%. Those cases rest on seven slabs, and no other ligand or sort of surface was tested. With two or more ligands on the atom, one search alone can miss a far lower form. "], "members": [{"member": "amorphous HfO₂ with 6.7 F per nm²", "note": "[Hf with 2 Me₂amd] → [vacancy] + HfF₂(Me₂amd)₂. It starts from a rebuilt surface, 0.21 eV below the prepared one in r²SCAN+rVV10, in which the Hf atom has 5 F and 1 O as neighbours. An O and an F beside that atom have traded sites. Around the vacancy, 1 of the surface's own O has changed site. That state's energy includes this, on which the methods can differ much. The whole face can rebuild to a lower form. Its own record lists a doubt.", "r²SCAN+rVV10": 4.91, "HSE06-D3(BJ)": 4.76, "rev-vdW-DF2": 3.94, "ωB97M-V": 5.13}, {"member": "chlorinated monoclinic HfO₂(-111), with 9.2 Cl per nm²", "note": "[Hf with 2 Me₂amd] → [vacancy] + HfCl₂(Me₂amd)₂. It starts from a rebuilt surface, 0.76 eV below the prepared one in r²SCAN+rVV10, in which the Hf atom has already come out onto the surface, 3.2 Å from its site, and has 5 Cl and 1 O as neighbours. Some O and Cl have also changed sites. With 2 Me₂amd, 1 of the surface's own Cl has gone to a new site, and that state's energy includes this, on which the methods can differ much. Around the vacancy, 1 of the surface's own O has changed site. That state's energy includes this, on which the methods can differ much. Its own record lists a doubt.", "r²SCAN+rVV10": 2.32, "HSE06-D3(BJ)": 2.55, "rev-vdW-DF2": 1.85, "RPBE": -1.24, "ωB97M-V": 2.71}, {"member": "fluorinated monoclinic HfO₂(-111), with 18.3 F per nm²", "note": "[Hf with 2 Me₂amd] → [vacancy] + HfF₂(Me₂amd)₂. It starts from a rebuilt surface, 1.19 eV below the prepared one in r²SCAN+rVV10, in which the Hf atom has already come out onto the surface, 6.3 Å from its site, and has 6 F as neighbours. An O and an F have also traded sites 8 Å from that atom, which gives 0.2 eV of that gain. With 2 Me₂amd, 1 of the surface's own O has changed site. That state's energy includes this, on which the methods can differ much. The whole face can rebuild to a lower form. Its own record lists a doubt.", "r²SCAN+rVV10": 3.96, "HSE06-D3(BJ)": 3.88, "rev-vdW-DF2": 3.09, "RPBE": 0.4, "ωB97M-V": 4.07}]}, {"quantity": "the energy of the whole removal from this site, in eV", "methods_and_checks": ["A model of a step in thermal atomic layer etching. Materials and reagents are varied systematically, so this pair needn't be a known or workable etch. Each value is the energy of its equation's right side less the left, so a large positive one is a very unfavourable step. What isn't in square brackets is a gas. Each gas is the one written molecule, though some would condense or form dimers, as those of Al and Ga do strongly. Plane-wave PAW DFT, with no zero-point terms. Learned potentials proposed the structures, r²SCAN+rVV10 converged them, and any other method is a single point on those. RPBE has no dispersion term, so can put a state that dispersion binds, as it does a large adsorbed molecule, far too high. This sort missed our check against the temperatures at which chlorosilanes and TiCl₄ begin to etch fluoride powders, which tests only an order. Over 17 cases, the energy of an atom's whole removal from one flat face in r²SCAN+rVV10 put 28 of 38 like pairs (74%) in the measured order, where the mark was 75% and chance gives 50%. Those cases rest on seven slabs, and no other ligand or sort of surface was tested. With two or more ligands on the atom, one search alone can miss a far lower form. "], "members": [{"member": "amorphous HfO₂ with 6.7 F per nm²", "note": "[surface] + 2 H(Me₂amd) → [vacancy] + HfF₂(Me₂amd)₂ + 2 HF. It starts from a rebuilt surface, 0.21 eV below the prepared one in r²SCAN+rVV10, in which the Hf atom has 5 F and 1 O as neighbours. An O and an F beside that atom have traded sites. Around the vacancy, 1 of the surface's own O has changed site. That state's energy includes this, on which the methods can differ much. The whole face can rebuild to a lower form. Its own record lists a doubt.", "r²SCAN+rVV10": 5.17, "HSE06-D3(BJ)": 4.79, "rev-vdW-DF2": 4.34, "RPBE": 3.19, "ωB97M-V": 5.19}, {"member": "chlorinated monoclinic HfO₂(-111), with 9.2 Cl per nm²", "note": "[surface] + 2 H(Me₂amd) → [vacancy] + HfCl₂(Me₂amd)₂ + 2 HCl. It starts from a rebuilt surface, 0.76 eV below the prepared one in r²SCAN+rVV10, in which the Hf atom has already come out onto the surface, 3.2 Å from its site, and has 5 Cl and 1 O as neighbours. Some O and Cl have also changed sites. Around the vacancy, 1 of the surface's own O has changed site. That state's energy includes this, on which the methods can differ much. Its own record lists a doubt.", "r²SCAN+rVV10": 2.35, "HSE06-D3(BJ)": 2.6, "rev-vdW-DF2": 1.97, "ωB97M-V": 2.45}, {"member": "fluorinated monoclinic HfO₂(-111), with 18.3 F per nm²", "note": "[surface] + 2 H(Me₂amd) → [vacancy] + HfF₂(Me₂amd)₂ + 2 HF. It starts from a rebuilt surface, 1.19 eV below the prepared one in r²SCAN+rVV10, in which the Hf atom has already come out onto the surface, 6.3 Å from its site, and has 6 F as neighbours. An O and an F have also traded sites 8 Å from that atom, which gives 0.2 eV of that gain. The whole face can rebuild to a lower form. Its own record lists a doubt.", "r²SCAN+rVV10": 3.42, "HSE06-D3(BJ)": 3.11, "rev-vdW-DF2": 2.9, "RPBE": 2.25, "ωB97M-V": 3.39}]}]}